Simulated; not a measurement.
{"formula": "Cr2NiPd9", "space_group": "P4/mmm", "property": "Bader charges", "method": {"name": "r²SCAN, with Bader's analysis of the density", "program": "our DFT code", "known_error": "In our tests on over 100 crystals, our DFT code's and VASP's mean charges of an element differed by 0.01 e in the median, and by about 0.3 e at most, in perchlorates, where our DFT code's match a calculation with all the electrons."}, "notes": ["Sites are numbered by element in the order of the structure's list, and are given only where an element's atoms differ by 0.05 e or more.", "A Bader charge is not an oxidation state: in a salt it's usually smaller, and in an alloy it also counts how the atoms share the space.", "Our own script averages the atoms' charges, and gives any maximum of the density on a bond between two like atoms of a non-metal or metalloid to those atoms.", "Electrons between the atoms, as in an electride, count as an atom's unless the density has a maximum there.", "The remaining notes are on the crystal's structure and ground state.", "r²SCAN puts the magnetic metals Cr, Fe and Co too low in energy beside many of their compounds, so one that has been made can seem unstable, most of all where that element is among its competing phases.", "r²SCAN can give a metal moments that are too large, or that the real one lacks, and can choose the wrong order."], "structure": {"cell": {"a": 3.871, "c": 11.603}, "sites": [["Cr", "2g", 0, 0, 0.3305], ["Ni", "1a", 0, 0, 0], ["Pd", "1c", 0.5, 0.5, 0], ["Pd", "2e", 0, 0.5, 0.5], ["Pd", "2h", 0.5, 0.5, 0.3314], ["Pd", "4i", 0, 0.5, 0.1629]], "relaxed_in": "r²SCAN", "starting_structure": "a calculated one from the Alexandria database"}, "values": {"mean_charges_e": {"Cr": 1.03, "Ni": 0.37, "Pd": -0.27}, "charges_of_unlike_sites_e": {"Pd1": -0.13, "Pd2": -0.33, "Pd3": -0.34, "Pd4": -0.24}, "mean_basin_volumes_Å3": {"Cr": 10.6, "Ni": 11.2, "Pd": 15.7}}, "ground_state": {"method": "r²SCAN", "program": "our DFT code", "energy_above_hull_meV_per_atom": 21, "magnetic_order": "antiferromagnetic"}, "run_times": {"this_property": ["Our DFT code, r²SCAN single point with Bader charges (24 atoms, 243 k-points, spin-polarised): 47 s on 16 vCPUs (AMD EPYC)."]}}